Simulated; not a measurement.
{"property": "binding energies and charge levels of a defect pair", "host": "rutile TiO₂", "formula": "TiO2", "space_group": "P4_2/mnm", "defect": "F on a site of O next to Nb on a site of Ti", "symbol": "F_O–Nb_Ti", "method": "The defects' values and the gaps are calculated by DFT, and not measured. The main ones are the hybrid HSE06's, with r²SCAN's beside them where those were obtained. The program is the DFT code, a plane-wave PAW code, at 420 eV, with one mean-value k-point in each supercell. In every functional the cell is held at r²SCAN's lattice, and the host's sites and the distances between them are r²SCAN's. At each charge r²SCAN relaxed many starts in the small cell (sites, bonds made or broken, spins and random moves), and the best of those in the main cell. HSE06 then relaxed the best few at the charges that might be stable, with further starts where a carrier might settle on one atom. Charged cells have Kumagai and Oba's correction (Phys. Rev. B 89, 195205), by our own code, with the static permittivity. Band edges are the perfect crystal's in the same functional, a hybrid's from a coarse mesh plus r²SCAN's change to a fine one, and they aren't shifted to the measured gap. As a check of the size, r²SCAN's lowest structures were relaxed again in the large cell. There is no spin–orbit coupling, dispersion term or vibrational energy. Each run's spin is collinear and fixed. Open shells with no net spin were tried only on dangling bonds in a covalent crystal, or where some moments had turned over by themselves. Holes on separate anions were mostly tried only with parallel spins, so their net spin is undecided.", "known_error": "Against 60 measured levels of pairs, most of them in Si and none a deep one in an oxide, this method's HSE06 missed by 0.09 eV on average and by at most 0.42, so close levels or spins may be in the wrong order, and 14 of the 60 came out metastable or at or beyond a band's edge. Against 18 measured binding energies HSE06 missed by 0.21 eV on average and by at most 0.74, nearly always binding too strongly. Other functionals' values weren't checked against measurements. Levels in wide-gap oxides and nitrides are probably less sure, since they move with the share of exact exchange. The large cell moved about 95% of r²SCAN's levels and bindings by 0.09 eV or less, though it tends to move a layered host's further. Searching 61 defects again, with three times the random moves, found a lower state in HSE06 for 5 of them, by 0.2 to 0.5 eV, and at 7 of 183 stable charges.", "definitions": "The two parts are nearest neighbours of their kinds of site, and an interstitial lies beside its partner or on an atom beside it. A binding energy is the separate parts' energy less the pair's, so it's positive where they attract. At a fixed charge the parts share it in the cheapest way that their counted states allow, which may leave a hole (h⁺) or an electron (e⁻) to the crystal. At a given Fermi level each has its own stable charge, and electrons come and go at that level. A neutral defect is the lowest of its neutral state and its charged ones with their carriers given to the crystal, at the band's edge or self-trapped. Each charge has the lowest sites, shape and spin that were found for it, so a level may join states on unlike sites. Levels are thermodynamic. Stable charges, structures and unlabelled values are HSE06's. A level at or just beyond an edge is of a localised state, and may lie inside the real gap, above all where HSE06's is too narrow. Another functional's values are for the same charges, from its own valence band, and may lie outside its own gap. They're left out where no such state was obtained in it, or its lowest isn't counted. A state isn't counted if a carrier has over 30% of its weight spread on the far half of the atoms, so shallow, hydrogen-like levels are missing, and such a donor or acceptor shows as charged across the gap. Nor is one in which the host breaks down at an extreme charge, by joining its anions with more holes than the parts bring or by further atoms leaving their sites, though most that have a milder charge's shape do count, as do most pairs with v_O at +2. Such states weren't searched in full. A state's energy is its cell's less the perfect cell's, with its electrons exchanged at the valence band's top and no reservoir for its atoms. Its nearest atoms are in Å from its middle. An atom's moment is the spin in its share of the cell, which can be a neighbour's dangling bond's. A small v is a vacancy.", "notes_with_values_in_HSE06_unless_they_name_another_method": ["Some of these results are doubtful; see the notes after them."], "band_gap_eV": {"HSE06": 3.38, "r2SCAN": 2.22}, "binding_energies": {"at_fixed_charge": [{"reaction": "F_O(+1) + Nb_Ti(+1) → F_O–Nb_Ti(+2)", "binding_eV": {"HSE06": -0.17, "r2SCAN": -0.15, "r2SCAN_in_the_large_cell": -0.12}}, {"reaction": "F_O(0) + Nb_Ti(+1) → F_O–Nb_Ti(+1)", "binding_eV": {"HSE06": -0.11}}, {"reaction": "F_O(0) + Nb_Ti(0) → F_O–Nb_Ti(0)", "binding_eV": {"HSE06": -0.13}}], "by_fermi_level_in_HSE06": [{"fermi_level": "the host's own trapped hole's", "reaction": "F_O(+1) + Nb_Ti(+1) → F_O–Nb_Ti(+2)", "binding_eV": {"HSE06": -0.17}}, {"fermi_level": "mid-gap", "reaction": "F_O(+1) + Nb_Ti(+1) → F_O–Nb_Ti(+2)", "binding_eV": {"HSE06": -0.17}}, {"fermi_level": "the host's own trapped electron's", "reaction": "F_O(0) + Nb_Ti(0) → F_O–Nb_Ti(0)", "binding_eV": {"HSE06": -0.13}}], "between_neutral_defects_in_HSE06": {"binding_eV": {"HSE06": -0.13}, "with_their_carriers_in_the_crystal": []}, "further_apart_in_r2SCAN": {"charge": 2, "about": "Some pairings beyond nearest neighbours, on the nearest pair's kinds of site, each relaxed once at its spin, with no search. A negative energy means that it's bound more strongly.", "pairings": [{"sites_apart_Å": 3.49, "energy_above_the_nearest_pair_eV": {"r2SCAN": -0.11}}, {"sites_apart_Å": 3.56, "energy_above_the_nearest_pair_eV": {"r2SCAN": -0.09}}, {"sites_apart_Å": 4.08, "energy_above_the_nearest_pair_eV": {"r2SCAN": -0.16}}, {"sites_apart_Å": 4.52, "energy_above_the_nearest_pair_eV": {"r2SCAN": -0.14}}, {"sites_apart_Å": 4.57, "energy_above_the_nearest_pair_eV": {"r2SCAN": -0.13}}]}}, "stable_charges_in_HSE06": [2, 1, 0], "charge_transition_levels": [{"transition": "(+2/+1)", "above_valence_band_eV": {"HSE06": 3.04}, "below_conduction_band_in_HSE06_eV": 0.34}, {"transition": "(+1/0)", "above_valence_band_eV": {"HSE06": 3.18}, "below_conduction_band_in_HSE06_eV": 0.2}], "parts_alone": {"F_O": {"stable_charges_in_HSE06": [1, 0], "charge_transition_levels": [{"transition": "(+1/0)", "above_valence_band_eV": {"HSE06": 3.11}, "below_conduction_band_in_HSE06_eV": 0.28}]}, "Nb_Ti": {"stable_charges_in_HSE06": [1, 0], "charge_transition_levels": [{"transition": "(+1/0)", "above_valence_band_eV": {"HSE06": 3.16}, "below_conduction_band_in_HSE06_eV": 0.22}]}}, "states": [{"method": "HSE06", "charge": 2, "stable_for_fermi_levels_eV": [0.0, 3.04], "net_spin_μB": 0, "structure": "One Nb lies on a 6-fold site of Ti, with 5 O at 1.85 to 1.96 Å and 1 F at 2.17 Å. One F lies on a 3-fold site of O, with 2 Ti at 2.12 to 2.13 Å, 1 Nb at 2.17 Å and 1 O at 2.52 Å. Those two atoms are 2.17 Å apart.", "energy_eV": {"HSE06": -2300.876}, "of_which_Kumagai_Oba_correction_eV": 0.094, "nearest_atoms": ["Nb -0.77 0.76 0.00", "F 0.77 -0.76 0.00", "O -2.07 2.08 0.00", "O -1.51 -0.27 1.47", "O -1.51 -0.27 -1.48", "O 0.28 1.51 1.47", "O 0.28 1.51 -1.47", "Ti 1.77 -1.75 1.59", "Ti 1.78 -1.75 -1.59", "O 2.55 -2.55 0.00"], "next_state_found": {"method": "HSE06", "higher_by_eV": {"HSE06": 0.04}, "net_spin_μB": 0, "structure": "One Nb lies on a 6-fold site of Ti, with 5 O at 1.82 to 1.98 Å and 1 F at 2.18 Å. One F lies on a 3-fold site of O, with 2 Ti at 2.12 to 2.14 Å, 1 Nb at 2.18 Å and 5 O at 2.54 to 2.75 Å. Those two atoms are 2.18 Å apart."}}, {"method": "HSE06", "charge": 1, "stable_for_fermi_levels_eV": [3.04, 3.18], "net_spin_μB": 1, "structure": "One Nb lies on a 6-fold site of Ti, with 5 O at 1.83 to 1.99 Å and 1 F at 2.18 Å. One F lies on a 3-fold site of O, with 2 Ti at 2.13 to 2.14 Å, 1 Nb at 2.18 Å and 4 O at 2.54 to 2.76 Å. Those two atoms are 2.18 Å apart. Its largest moments, in μB, are 0.72 on Ti.", "energy_eV": {"HSE06": -2297.832}, "of_which_Kumagai_Oba_correction_eV": 0.087, "nearest_atoms": ["Nb 0.51 0.51 0.82", "F -0.51 -0.51 -0.82", "O 1.38 1.37 2.18", "O -0.51 -0.51 2.09", "O 1.29 1.29 -0.81", "O -0.98 1.81 0.68", "O 1.82 -0.98 0.68", "Ti -2.03 -2.00 -0.80", "Ti 0.51 0.51 -2.41", "O -0.99 -2.77 -2.26", "Ti 0.40 0.39 3.70"], "next_state_found": {"method": "HSE06", "higher_by_eV": {"HSE06": 0.1}, "net_spin_μB": 1, "structure": "One Nb lies on a 6-fold site of Ti, with 5 O at 1.82 to 1.99 Å and 1 F at 2.16 Å. One F lies on a 3-fold site of O, with 2 Ti at 2.10 to 2.13 Å, 1 Nb at 2.16 Å and 1 O at 2.59 Å. Those two atoms are 2.16 Å apart. Its largest moments, in μB, are 0.74 on Ti."}}, {"method": "HSE06", "charge": 0, "stable_for_fermi_levels_eV": [3.18, 3.38], "net_spin_μB": 2, "structure": "One Nb lies on a 6-fold site of Ti, with 5 O at 1.83 to 1.98 Å and 1 F at 2.19 Å. One F lies on a 3-fold site of O, with 2 Ti at 2.12 to 2.14 Å, 1 Nb at 2.19 Å and 4 O at 2.55 to 2.73 Å. Those two atoms are 2.19 Å apart. Its largest moments, in μB, are 0.76 on Ti and 0.71 on Ti.", "energy_eV": {"HSE06": -2294.648}, "of_which_Kumagai_Oba_correction_eV": 0, "nearest_atoms": ["Nb 0.51 0.51 0.82", "F -0.51 -0.51 -0.82", "O 1.40 1.35 2.19", "O -0.49 -0.53 2.10", "O -0.97 1.79 0.68", "O 1.30 1.28 -0.82", "O 1.79 -0.98 0.59", "Ti -2.00 -2.02 -0.80", "Ti 0.52 0.50 -2.41", "O -2.76 -1.02 -2.26", "O -0.97 -2.78 -2.25", "Ti 0.40 0.39 3.72", "Ti 2.73 -1.91 2.17"], "next_state_found": {"method": "HSE06", "higher_by_eV": {"HSE06": 0.07}, "net_spin_μB": 2, "structure": "One Nb lies on a 6-fold site of Ti, with 5 O at 1.82 to 1.99 Å and 1 F at 2.20 Å. One F lies on a 3-fold site of O, with 2 Ti at 2.07 to 2.17 Å, 1 Nb at 2.20 Å and 1 O at 2.54 Å. Those two atoms are 2.20 Å apart. Its largest moments, in μB, are 0.77 on Ti and 0.72 on Ti."}}], "search": {"charges_tried": [-2, -1, 0, 1, 2, 3], "r2SCAN_relaxations_in_the_small_cell": 227, "r2SCAN_relaxations_in_the_main_cell": 10, "HSE06_relaxations": 11}, "host_crystal": {"lattice": "relaxed in r²SCAN", "primitive_cell_Å": ["0.0000 0.0000 2.9535", "4.5969 0.0000 0.0000", "0.0000 4.5969 0.0000"], "atoms_Å": ["Ti 0.0000 0.0000 0.0000", "Ti 2.2985 2.2985 1.4767", "O 1.4004 1.4004 0.0000", "O 3.1965 3.1965 0.0000", "O 0.8980 3.6989 1.4767", "O 3.6989 0.8980 1.4767"], "static_permittivity_in_r2SCAN_xx_yy_zz": ["taken as 300, since a polar vibration is very soft", "taken as 300, since a polar vibration is very soft", "taken as 300, since a polar vibration is very soft"], "supercells": {"small": {"atoms": 78, "nearest_image_Å": 9.7}, "main": {"atoms": 144, "nearest_image_Å": 12.8, "matrix": [[3, 0, 2], [-3, 2, 0], [-3, 0, 2]], "k_point": [0.23, -0.23, 0.25]}, "large": {"atoms": 324, "nearest_image_Å": 16.4}}}, "notes_on_the_results": {"notes_with_values_in_HSE06_unless_they_name_another_method": ["This host has a very soft polar vibration, so its defects' energies depend more than most on the cell and the lattice.", "In HSE06 the host traps a hole by itself, 0.20 eV from the band's edge, so a further one that a defect holds no more than 0.05 eV deeper isn't counted.", "In HSE06 the host traps an electron by itself, 0.10 eV from the band's edge, so a further one that a defect holds no more than 0.05 eV deeper isn't counted."]}, "run_times": ["search of many r²SCAN relaxations, four at a time, in the small cell, 10 runs (78 atoms): 315 to 1,424 s each on 16 vCPUs (AMD EPYC).", "r²SCAN relaxation, in the main cell, 16 runs: 44 to 393 s each on 8 vCPUs (AMD EPYC, Intel Xeon).", "HSE06 band edges, in the primitive cell (6 atoms): 9 s on 32 vCPUs (AMD EPYC).", "r²SCAN band edges, in the primitive cell, 2 runs (6 atoms): 6 to 11 s each on 32 vCPUs (AMD EPYC).", "HSE06 relaxation, in the main cell, 12 runs: 6 to 25 s each on one H100.", "r²SCAN relaxation, in the large cell: 66 s on 32 vCPUs (AMD EPYC).", "r²SCAN relaxation, in the large cell: 7 s on one H100."]}